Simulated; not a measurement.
{"formula": "WFe3Ni12", "space_group": "P4/mmm", "property": "relaxed structure and formation energy", "method": {"name": "r²SCAN", "program": "dft", "known_error": "On magnetic metals in our tests, it missed measured formation enthalpies by 0.08 eV per atom and volumes by 2% on average. Its competing phases and elements may have used any of our builds. Put on one zero, their energies agreed within 0.13 meV per atom in nine of ten, but about one magnetic run in fifty ended in another state."}, "notes": ["A learned potential took the relaxation's first steps, and DFT finished it. No distortion of lower symmetry was looked for, except any that an order of spins or orbitals brings, so the crystal may be unstable against one.", "The values with spin–orbit coupling rest on a further run, with no atom moved and the spins started along c. All the others leave it out.", "The hull is built from a list of measured and predicted phases of these elements, in the same method. Most of those were relaxed by a learned potential and then loosely by DFT, which in a few left the potential's cell as it was.", "In our tests the cohesive energies of 22 transition metals missed by 0.4 eV per atom on average, and a compound carries its elements' errors in proportion.", "The states at the Fermi level are averaged over about 0.1 eV.", "A label such as Fe1 counts that element's sites, in the structure's order.", "The formation energy is relative to bcc W, ferromagnetic bcc Fe and ferromagnetic fcc Ni.", "Our list of phases has no other structure of this formula, so none was compared.", "r²SCAN puts the magnetic metals Cr, Fe and Co too low in energy beside many of their compounds, so one that has been made can seem unstable, most of all where that element is among its competing phases. In our tests, the formation energies of CoSb, Co₂P, Zr₂Co, HfCo₂, FeGe, FeSi and Cr₃Si lay about 0.1 to 0.2 eV per atom above measured ones, but those of Pt's alloys with Cr or Fe (CrPt₃, FePt, FePt₃ and Fe₃Pt) lay about as far below.", "r²SCAN can give a metal moments that are too large, or that the real one lacks, and can choose the wrong order."], "caution": "Some of these results are doubtful; see the notes after them.", "values": {"formation_energy_eV_per_atom": -0.082, "energy_above_hull_meV_per_atom": 33, "cohesive_energy_eV_per_atom": 4.94, "band_gap_eV": 0.0, "states_at_fermi_level_per_eV_per_atom": 0.56, "unenhanced_sommerfeld_coefficient_mJ_per_K2_per_mol_of_atoms": 1.31, "density_g_per_cm3": 9.91, "volume_Å3_per_atom": 11.06, "magnetic_order": "antiferromagnetic", "kind_of_order_is_decided_in_this_method": false, "net_moment_μB_per_formula_unit": 0.0, "formation_energy_with_spin_orbit_eV_per_atom": -0.08, "band_gap_with_spin_orbit_eV": 0.0, "states_at_fermi_level_with_spin_orbit_per_eV_per_atom": 0.57, "dimensions_of_bonding": 3, "is_polar": false, "nearest_neighbours_Å": {"Fe–Ni": 2.46, "Ni–Ni": 2.49, "W–Ni": 2.5}, "neighbours": {"W": "12 Ni (4 at 2.50 and 8 at 2.53 Å) [cuboctahedron]", "Fe1 and Fe2": "12 Ni at 2.46 to 2.54 Å [cuboctahedron]", "Ni1": "4 W at 2.50 Å and 8 Ni at 2.53 Å [cuboctahedron]", "Ni2 and Ni3": "8 Ni at 2.49 to 2.50 Å and 4 Fe at 2.50 Å [cuboctahedron]", "Ni4": "8 Ni (6 at 2.50 and 2 at 2.53 Å), 2 W at 2.53 Å and 2 Fe at 2.54 Å [cuboctahedron]", "Ni5": "4 Fe (2 at 2.46 and 2 at 2.49 Å) and 8 Ni (2 at 2.49 and 6 at 2.50 Å) [cuboctahedron]"}, "shortest_distances_of_other_pairs_Å": {"Fe–Fe": 3.45, "W–W": 3.54, "W–Fe": 3.62}, "lowest_mixture_of_other_formulas": [{"formula": "FeNi3", "space_group": "Pm-3m", "share_of_atoms": 0.75, "formation_energy_eV_per_atom": -0.13, "structure_is_from": "the Materials Project"}, {"formula": "WNi3", "space_group": "Pmmn", "share_of_atoms": 0.25, "formation_energy_eV_per_atom": -0.068, "structure_is_by_analogy": true}], "energy_above_that_mixture_meV_per_atom": 33}, "structure": {"cell": {"a": 3.536, "c": 14.149}, "sites": [["W", "1a", 0, 0, 0], ["Fe", "1b", 0, 0, 0.5], ["Fe", "2g", 0, 0, 0.2561], ["Ni", "1c", 0.5, 0.5, 0], ["Ni", "1d", 0.5, 0.5, 0.5], ["Ni", "2h", 0.5, 0.5, 0.252], ["Ni", "4i", 0, 0.5, 0.1276], ["Ni", "4i", 0, 0.5, 0.3766]], "relaxed_in": "r²SCAN", "before_relaxation": {"source": "a calculated one from the Alexandria database", "space_group": "P4/mmm", "cell": {"a": 3.571, "c": 14.291}, "sites": [["W", "1a", 0, 0, 0], ["Fe", "1b", 0, 0, 0.5], ["Fe", "2g", 0, 0, 0.2565], ["Ni", "1c", 0.5, 0.5, 0], ["Ni", "1d", 0.5, 0.5, 0.5], ["Ni", "2h", 0.5, 0.5, 0.2519], ["Ni", "4i", 0, 0.5, 0.1271], ["Ni", "4i", 0, 0.5, 0.3762]]}}, "notes_on_the_results": {"notes": ["The magnetic order is undecided, since the lowest states are too close to rank with confidence."]}, "run_times": {"relaxation_and_ground_state": ["The learned potential PET-OMat, first guess at the structure, which DFT may not use (16 atoms): 13 s on 4 vCPUs (AMD EPYC).", "r²SCAN single point, 6 runs (16 atoms): from 26 s (256 k-points, light settings) to 88 s (256 k-points, spin-polarised, light settings) on 4 vCPUs (Intel Xeon), summing to 5.0 min.", "r²SCAN single point, 13 runs (spin-polarised): from 14 s (32 atoms, 128 k-points, light settings) to 89 s (32 atoms, 676 k-points) on 16 vCPUs (AMD EPYC), summing to 7.4 min.", "r²SCAN relaxation (16 atoms, 256 k-points, spin-polarised, 5 steps): 17 s on 16 vCPUs (AMD EPYC).", "r²SCAN single point with band energies (32 atoms, 676 k-points, bands at 96 k-points, spin-polarised): 2.0 min on 16 vCPUs (AMD EPYC).", "r²SCAN single point with density of states (32 atoms, 64 k-points, 512-point k-mesh for the density of states, spin-polarised): 37 s on 16 vCPUs (AMD EPYC).", "r²SCAN+SOC single point with density of states (32 atoms, 64 k-points, 512-point k-mesh for the density of states): 3.5 min on 16 vCPUs (AMD EPYC).", "Together these used 4.0 vCPU-hours."]}}